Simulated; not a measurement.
{"formula": "CsRb4F5", "space_group": "C2/m", "property": "spin–orbit splittings at the band edges", "method": {"name": "r²SCAN with spin–orbit coupling", "program": "dft", "known_error": "In our tests on 11 semiconductors with no atom heavier than tellurium, r²SCAN's split-off energies were typically 5% under the measured ones (in Carrier and Wei, arXiv:cond-mat/0403409), while its gaps are usually too narrow, and its spin splittings have had only one test against measurement (Sakano et al., arXiv:1205.3005)."}, "notes": ["The bands, and so the gap, were made self-consistent with spin–orbit coupling, with no atom moved.", "The crystal has an inversion, which with time reversal keeps every level twofold, so no band's spins are split.", "Coordinates of k are in the reciprocal axes of the conventional cell.", "The remaining notes are on the crystal's structure and ground state.", "The gap of a halide in r²SCAN is typically 25 to 35% too narrow, by our tests."], "values": {"r²SCAN_gap_without_the_coupling_eV": 6.29, "r²SCAN_gap_with_the_coupling_eV": 6.27, "valence_top_at": "zone-boundary point k = (0.5, 0.5, 0)", "conduction_bottom_at": "Γ", "valence_spin_splitting_meV": 0, "valence_spin_splitting_coefficient_α_eV_Å": 0, "conduction_spin_splitting_meV": 0, "conduction_spin_splitting_coefficient_α_eV_Å": 0}, "structure": {"cell": {"a": 13.393, "b": 4.039, "c": 9.899, "beta": 119.49}, "sites": [["Cs", "2a", 0, 0, 0], ["Rb", "4i", 0.2008, 0, 0.7958], ["Rb", "4i", 0.4012, 0, 0.5979], ["F", "2c", 0, 0, 0.5], ["F", "4i", 0.2034, 0, 0.3097], ["F", "4i", 0.3931, 0, 0.1068]], "relaxed_in": "r²SCAN", "starting_structure": "a calculated one from the Alexandria database"}, "ground_state": {"method": "r²SCAN", "program": "dft", "energy_above_hull_meV_per_atom": 5, "magnetic_order": "none"}, "notes_on_the_results": {"notes": ["Without the coupling, the valence edge at the zone-boundary point k = (0.5, 0.5, 0) has three levels within 78 meV. With it, the second pair of levels there lies 35 meV lower than the first, and the third 143 meV lower. The closest fit to one threefold level has a split-off energy of 114 meV. That doesn't count as a value, since without the coupling another level lies only 136 meV beyond them, and may be among those pairs.", "Without the coupling, the conduction edge isn't a threefold level that lies clear of the other bands, so it gets no split-off energy."]}, "run_times": {"this_property": ["r²SCAN+SOC single point with band energies (10 atoms, 48 k-points, with a search for the band edges over many further k-points): 8 s on 16 vCPUs (AMD EPYC)."]}}